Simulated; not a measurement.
{"formula": "Cs2KTlSb2", "space_group": "Ibam", "property": "Mössbauer parameters", "of": {"nucleus": "121Sb"}, "method": {"name": "r²SCAN+rVV10", "program": "dft", "known_error": "In our tests its isomer shifts missed 16 measured ones by 0.5 mm/s on average, and its quadrupole couplings missed 83 measured ones of various elements, three of them Sb's, by 10% in the median."}, "notes": ["The parameters are for atoms at rest. Velocities are for the γ ray of 37.13 keV. The coupling is eQVzz, for the ground level's tabulated quadrupole moment Q of −543 mb (Stone, IAEA, INDC(NDS)-0833, 2021).", "The isomer shift is against InSb, from the density at the nucleus by a straight line that is fitted to the measured shifts of 16 sites. In our tests that line put InSb itself at +0.47 mm/s, and not at zero. How well it ranks similar crystals hasn't been tested.", "Spin–orbit coupling is left out, which can move the gradients at and beside Tl and Sb. In our tests it moved some heavy elements' by next to nothing, and Bi's in Bi₂Se₃ by over half.", "The remaining notes are on the crystal's structure and ground state.", "Without spin–orbit coupling, a narrow gap in r²SCAN+rVV10 of a compound of Sb, Te, Hg or Tl can be too wide as well as too narrow.", "With spin–orbit coupling a gap in r²SCAN+rVV10 is usually too narrow, so it needn't be nearer the real one than the gap without."], "structure": {"cell": {"a": 7.949, "b": 16.802, "c": 7.684}, "sites": [["Cs", "8j", 0.2512, 0.3313, 0], ["K", "4a", 0, 0, 0.25], ["Tl", "4b", 0.5, 0, 0.25], ["Sb", "8j", 0.2018, 0.5981, 0]], "relaxed_in": "r²SCAN+rVV10", "starting_structure": "a calculated one from the Alexandria database"}, "values": {"sites": {"Sb": {"isomer_shift_mm_per_s": 0.06, "quadrupole_coupling_mm_per_s": 14.28, "Vzz_1e21_V_per_m2": -32.6, "asymmetry": 0.17, "Vzz_axis": "at 88° to its shortest bond (to Tl)"}}}, "ground_state": {"method": "r²SCAN+rVV10", "program": "dft", "energy_above_hull_meV_per_atom": 3, "magnetic_order": "none"}, "notes_on_the_results": {"notes": ["By Löwdin's projections, Sb's valence shell holds 1.61 s and 3.85 p electrons, of which the p orbital along the axis of Vzz holds 1.55 electrons, and the two across it 1.15 each on average. These counts move charge from anions to cations, so they compare only between sites with like neighbours, and to about 0.03 electron. In our tests such counts followed large changes of a gradient, but not always those of about 10%. In a few test crystals an s electron was worth about −19 mm/s of shift, and a p electron +1."]}, "run_times": {"this_property": ["r²SCAN+rVV10 single point with electric field gradients (12 atoms, 75 k-points): 47 s on 4 vCPUs (Intel Xeon).", "r²SCAN+rVV10 single point (12 atoms, 75 k-points): 44 s on 4 vCPUs (Intel Xeon).", "Together these used 6.1 vCPU-minutes."]}}